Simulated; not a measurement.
{"material": "amorphous La₃₇Si₃₆Sc₂₇ oxynitride with 31% N", "family": "silicate, aluminate and oxynitride glasses", "design": {"Al": 0, "Mg": 0, "Sr": 0, "La": 37, "Y": 0, "Sc": 27, "Ta": 0, "Ti": 0, "nitrogen": 31}, "nominal_atomic_percent": {"La": 15.07, "Si": 14.67, "Sc": 11.0, "O": 40.89, "N": 18.37}, "method": "A learned potential (a NEP fitted to r²SCAN) cooled 16 melts of about 400 atoms from 3707 K at 7 K/ps in LAMMPS. Anions were kept from pairing in the melts, and any percentage of N in the name is of the anions. The densities and neighbours are the potential's, at 300 K, over the 16 that stayed amorphous. The mean coordination counts the anions around a cation, which lie within 3.2 Å of La, 2.75 Å of Sc and 2.1 Å of Si, or 0.1 Å more for nitrogen. The neighbours are counted in the same way. The rest are means over small cells, which the potential quenched faster. r²SCAN in the DFT code relaxed the atoms without spin, in a cell whose volume the potential had set, and HSE06 was run on the result. A gap lies between a cell's highest filled and lowest empty levels at Γ, so tail and defect states count. The formation energy is from the elements' crystals and O₂ and N₂ molecules, with no correction. The quench is many orders of magnitude faster than any real melt's, and the glass has no hydrogen or pores, so a deposited film may be denser or lighter. This composition may crystallise, unmix or lose nitrogen when it is really melted.", "check_against_measurements": {"summary": "This method's density was compared with 56 measurements on bulk silicate, aluminate and oxynitride glasses, of which 23 were new after the potential's last refit. It was 4% low on average and 11% low at worst, in the only glass with Ta, and a change between two glasses was off by 3.7% (root mean square). Only one glass had Ti, and every one with nitrogen also had Mg, Sr, Sc, Y or La. The number density is the same quantity over the known mean mass, so it has the same errors. No deposited film was compared, and nor was any gap, formation energy or coordination number.", "properties": {"density": {"bar": "met", "least_change_taken_as_resolved": "8%"}, "number density": {"bar": "met", "least_change_taken_as_resolved": "8%"}}}, "density_g_per_cm3": {"mean": 4.62, "standard_error": 0.007}, "atoms_per_nm3": {"mean": 71.121, "standard_error": 0.108}, "mean_coordination": {"mean": 5.592, "standard_error": 0.015}, "formation_energy_ev_per_atom": {"mean": -2.81, "standard_error": 0.006}, "r2scan_gap_ev": {"mean": 3.057, "standard_error": 0.021}, "hse06_gap_ev": {"mean": 3.965, "standard_error": 0.023}, "each_glass_density_g_per_cm3": [4.613, 4.591, 4.651, 4.611, 4.602, 4.665, 4.604, 4.583, 4.618, 4.652, 4.597, 4.589, 4.669, 4.612, 4.659, 4.604], "neighbours": {"La": {"O": {"number": 5.31, "distance_angstrom": 2.573}, "N": {"number": 1.871, "distance_angstrom": 2.693}}, "Sc": {"O": {"number": 3.865, "distance_angstrom": 2.156}, "N": {"number": 1.671, "distance_angstrom": 2.234}}, "Si": {"O": {"number": 1.978, "distance_angstrom": 1.663}, "N": {"number": 2.022, "distance_angstrom": 1.721}}}, "small_cells": {"asked": 6, "relaxed": 6, "with_hse06": 6, "whose_relaxation_ended_early": 0, "with_crystalline_order": 0}, "run_times": ["a learned potential's quench at 7 K/ps in LAMMPS, 4 melts to a run, 4 runs (400 atoms): 3,536 to 3,574 s each on 4 vCPUs (AMD EPYC).", "a learned potential's quench of 6 small cells in LAMMPS (81 atoms): 215 s on 4 vCPUs (AMD EPYC).", "r²SCAN relaxation, 6 runs (76 to 81 atoms): 52 to 103 s each on 16 vCPUs (AMD EPYC, Intel Xeon).", "r²SCAN single point, 6 runs (76 to 81 atoms): 6 to 14 s each on 16 vCPUs (AMD EPYC).", "HSE06 single point, 6 runs (76 to 81 atoms): 17 to 33 s each on 16 vCPUs (AMD EPYC, Intel Xeon)."]}